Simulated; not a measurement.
{"series": "Se in place of O at the dislocations of ZnO", "what_changes": "the dislocation", "about": "These values are gathered from the members' own records, and the series may have further members that aren't given here. A pair of members is compared in the methods that have both. The methods disagree on it if two put it in opposite orders, each by more than any stated margin, and it's otherwise too close to tell if one is within that margin. Signs are counted likewise. A percentage is null where the mean size is within the margin. Agreement between methods doesn't show that they're right.", "quantities": [{"quantity": "the binding energy at the best place found, with the Fermi level at mid-gap unless a note says otherwise, in eV (positive for attraction)", "methods_and_checks": ["Plane-wave PAW DFT, on periodic arrays of dislocations 1 to 4 nm apart. r²SCAN relaxed the structures, and the other methods are single points. This kind of calculation missed its small check against measurements. In Si, r²SCAN binds neutral O 44% and neutral B 90% more strongly than measured, and neutral Au 53% more weakly, though measurements average over sites. A weaker check of sites, mostly against images of nitride alloys, passed with 9 of 10: in eight cases in GaN, AlN and diamond (four from one experiment) r²SCAN puts the solute on the observed side of the core, as its size alone would, and in GaN it picks the dislocation that gathers more Al, but not the one that gathers more Mg. Binding energies in other hosts, and the charge levels, are unchecked."], "members": [{"member": "perfect basal screw dislocation (shuffle set)", "r²SCAN": 0.61, "HSE06": 0.72, "dielectric-dependent r²SCAN hybrid": 0.71}, {"member": "threading edge (a-type) dislocation (8 ring)", "r²SCAN": 1.67, "HSE06": 1.81, "dielectric-dependent r²SCAN hybrid": 1.87}, {"member": "threading screw (c-type) dislocation", "note": "Its charge is +2 at the core and 0 in the perfect crystal. Its record lists doubts.", "r²SCAN": 1.57, "HSE06": 2.25, "dielectric-dependent r²SCAN hybrid": 2.15}, {"member": "threading mixed (a+c) dislocation", "note": "Its record lists doubts.", "r²SCAN": 1.1, "HSE06": 1.19, "dielectric-dependent r²SCAN hybrid": 1.25}], "agreement": {"margin": 0.03, "all methods": {"on_each_member's_sign": {"agree": 4, "disagree": 0}, "on_each_pair's_order": {"agree": 5, "disagree": 1}}, "HSE06 against r²SCAN": {"on_each_member's_sign": {"agree": 4, "disagree": 0}, "on_each_pair's_order": {"agree": 5, "disagree": 1}, "mean_difference": 0.255, "mean_absolute_difference_as_percent_of_the_mean_size": 20.6, "mean_absolute_difference_in_changes_between_members_as_percent_of_their_mean_size": 49.3}, "dielectric-dependent r²SCAN hybrid against r²SCAN": {"on_each_member's_sign": {"agree": 4, "disagree": 0}, "on_each_pair's_order": {"agree": 5, "disagree": 1}, "mean_difference": 0.257, "mean_absolute_difference_as_percent_of_the_mean_size": 20.8, "mean_absolute_difference_in_changes_between_members_as_percent_of_their_mean_size": 40.8}}}]}